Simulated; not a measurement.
{"formula": "Rb4Ge(P2Se6)2", "space_group": "Pca2_1", "property": "relaxed structure and ground state", "method": {"name": "r²SCAN+D3", "program": "dft", "in_general": "The crystal is relaxed with density functional theory in a plane-wave PAW code, using r²SCAN+D3, with spin. That is r²SCAN, a meta-GGA functional, with the D3(BJ) correction for dispersion forces. DFT starts from a learned potential's guess (PET-MAD or PET-OMat) where that lies near the starting structure, and from the starting structure too where the guess goes far. A few collinear magnetic orders are tried wherever a moment survives, and the relaxation keeps the starting symmetry unless such an order lowers it. All this is at 0 K, for perfectly ordered crystals, without zero-point energy, spin–orbit coupling or a Hubbard U. D3 adds an attraction between pairs of atoms, whose strength goes by their elements and their numbers of neighbours. It is used with Becke–Johnson damping and without its three-body term. D4 has one, but its pair terms differ too, since they depend on charges and have other fitted numbers. In the binding between layers, chains or molecules, that difference outweighed the triples in about half of 38 crystals that we compared. For some elements the pairs' strength can change abruptly with the number of neighbours, which put steps of up to 75 meV per atom in the energies of their measured crystals as we scaled the cells. Such steps turned up with Cr, Mn, Fe, Co, Ni, Ge, Mo, Tc, Ru, Pd, In, Sn, W, Re, Tl and Pb, though seldom with some of them."}, "notes": ["The dispersion term of r²SCAN+D3 can change abruptly with an atom's number of neighbours. As we scaled measured crystals' cells, this put steps of up to 5 meV per atom in the energies of some with Ge. We didn't check this crystal or its elements' references for such a step. One could make its cell and energy wrong."], "structure": {"cell": {"a": 14.131, "b": 7.313, "c": 24.303}, "sites": [["Rb", "4a", 0.0279, 0.2052, 0], ["Rb", "4a", 0.1217, 0.3158, 0.4004], ["Rb", "4a", 0.1636, 0.6943, 0.1288], ["Rb", "4a", 0.1788, 0.6836, 0.7735], ["Ge", "4a", 0.0825, 0.1524, 0.6937], ["P", "4a", 0.0487, 0.7528, 0.3061], ["P", "4a", 0.0977, 0.1919, 0.8419], ["P", "4a", 0.1089, 0.3595, 0.5617], ["P", "4a", 0.2135, 0.1287, 0.5757], ["Se", "4a", 0.0153, 0.7314, 0.0193], ["Se", "4a", 0.055, 0.9677, 0.2368], ["Se", "4a", 0.0597, 0.4868, 0.2687], ["Se", "4a", 0.0697, 0.4449, 0.6505], ["Se", "4a", 0.0947, 0.9328, 0.8816], ["Se", "4a", 0.1163, 0.9292, 0.6259], ["Se", "4a", 0.1347, 0.4275, 0.8895], ["Se", "4a", 0.1489, 0.8209, 0.368], ["Se", "4a", 0.1728, 0.214, 0.1282], ["Se", "4a", 0.1862, 0.5799, 0.5252], ["Se", "4a", 0.1968, 0.1886, 0.7646], ["Se", "4a", 0.2453, 0.0159, 0.4975]], "relaxed_in": "r²SCAN+D3", "starting_structure": "a measured one from the Crystallography Open Database", "before_relaxation": {"space_group": "Pca2_1", "cell": {"a": 14.188, "b": 7.357, "c": 24.291}, "sites": [["Rb", "4a", 0.0294, 0.2111, 0], ["Rb", "4a", 0.1237, 0.3074, 0.3995], ["Rb", "4a", 0.1662, 0.6952, 0.1264], ["Rb", "4a", 0.1766, 0.6883, 0.7736], ["Ge", "4a", 0.08, 0.1574, 0.6939], ["P", "4a", 0.0488, 0.7488, 0.3057], ["P", "4a", 0.096, 0.1982, 0.841], ["P", "4a", 0.108, 0.3542, 0.5614], ["P", "4a", 0.2109, 0.1284, 0.5774], ["Se", "4a", 0.0144, 0.7388, 0.0187], ["Se", "4a", 0.0558, 0.9624, 0.2372], ["Se", "4a", 0.0603, 0.4869, 0.2678], ["Se", "4a", 0.0669, 0.4436, 0.649], ["Se", "4a", 0.0948, 0.941, 0.881], ["Se", "4a", 0.1139, 0.9334, 0.6271], ["Se", "4a", 0.1322, 0.4314, 0.8887], ["Se", "4a", 0.1488, 0.8162, 0.3677], ["Se", "4a", 0.1784, 0.2152, 0.1311], ["Se", "4a", 0.1843, 0.5721, 0.5247], ["Se", "4a", 0.1934, 0.1947, 0.7644], ["Se", "4a", 0.2451, 0.0124, 0.5003]]}}, "values": {"volume_Å3_per_atom": 29.9, "density_g_per_cm3": 3.93, "formation_energy_eV_per_atom": -0.665, "band_gap_eV": 1.72, "least_direct_gap_eV": 1.72, "magnetic_order": "none"}, "measured": ["The calculation began from the structure of COD 4119042 (Morris et al., Journal of the American Chemical Society, 2012, doi:10.1021/ja309386e)."], "notes_on_the_results": {"notes": ["Relaxed Rb₄Ge(P₂Se₆)₂: space group Pca2_1, 84 atoms in the primitive cell, 29.90 Å³ per atom, 3.93 g/cm³", "Neighbours: Rb1 and Rb2 have 10 Se at 3.46 to 4.28 Å [more Se from 4.67 Å]. Rb3 has 10 Se at 3.40 to 4.22 Å, 1 Ge at 3.98 Å and 1 Rb at 4.16 Å [1 more Se at 4.82 Å]. Rb4 has 11 Se at 3.41 to 4.39 Å, 1 Rb at 4.16 Å and 1 Ge at 4.17 Å. Ge has 4 Se (1 at 2.37, 2 at 2.38 and 1 at 2.39 Å) [GeSe₄ tetrahedron, angles 103 to 118°]. P1, P2, P3 and P4 have 3 Se at 2.12 to 2.35 Å and 1 P at 2.27 to 2.28 Å. Se1 and Se8 have 1 P at 2.13 to 2.14 Å and 4 Rb at 3.40 to 4.07 Å. Se2 has 1 P at 2.31 Å, 1 Ge at 2.38 Å (P–Se–Ge 92°) and 3 Rb (1 at 3.64, 1 at 4.27 and 1 at 4.39 Å). Se3 has 1 P at 2.15 Å and 4 Rb at 3.55 to 4.00 Å. Se4 and Se6 have 1 P at 2.31 to 2.35 Å, 1 Ge at 2.37 to 2.39 Å (P–Se–Ge 93 to 99°) and 3 Rb at 3.49 to 4.22 Å. Se5, Se9 and Se10 have 1 P at 2.13 to 2.14 Å and 3 Rb at 3.40 to 3.80 Å. Se7 has 1 P at 2.14 Å and 4 Rb (3 at 3.44 to 3.55 and 1 at 4.09 Å). Se11 has 1 P at 2.34 Å, 1 Ge at 2.38 Å (P–Se–Ge 100°) and 3 Rb (1 at 3.63, 1 at 3.71 and 1 at 4.28 Å). Se12 has 1 P at 2.12 Å and 4 Rb (2 at 3.49 to 3.66 and 2 at 4.17 to 4.19 Å). The shortest Rb–P distance is 3.84 Å.", "DFT ends in this structure both from the starting structure and from a learned potential's guess.", "Formation energy: −0.665 eV per atom, from bcc Rb (space group Im-3m), Ge (space group Fd-3m), black P (space group Cmce; measured enthalpies usually start from red P or else from white P, which lies higher) and trigonal Se (space group P3_121).", "Magnetism: no moments survive from a start with parallel spins.", "Band gap (r²SCAN+D3): 1.72 eV, direct, at a point near k = (0, 0.25, 0). Here k is in the reciprocal axes of the conventional cell."]}, "run_times": {"this_calculation": ["The learned potential PET-MAD, first guess at the structure, which DFT may not use (84 atoms): 20 s on 4 vCPUs (AMD EPYC).", "r²SCAN+D3 single point, 3 runs (84 atoms): from 77 s (16 k-points) to 1.9 min (6 k-points, spin-polarised) on 16 vCPUs (AMD EPYC), summing to 4.6 min.", "r²SCAN+D3 relaxation, 2 runs (84 atoms): 67 s (4 k-points, 5 steps) and 9.6 min (6 k-points, 8 steps) on 16 vCPUs.", "r²SCAN+D3 single point with band energies, 3 runs (84 atoms, 6 k-points): from 94 s (bands at 10 k-points) to 4.1 min (bands at 49 k-points) on 16 vCPUs (AMD EPYC), summing to 8.6 min.", "s-dftd3, D3 dispersion energies at several volumes (84 atoms): 1 s on 4 vCPUs (AMD EPYC).", "Together these used 6.4 vCPU-hours."]}}